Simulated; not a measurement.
{"formula": "YRhSn", "space_group": "Pnma", "property": "relaxed structure and formation energy", "method": {"name": "r²SCAN", "program": "dft", "known_error": "On alloys and other crystals with few anions or none in our tests, it missed measured formation enthalpies by 0.05 eV per atom and volumes by 1.5% on average. Its competing phases and elements may have used any of our builds. Put on one zero, their energies agreed within 0.13 meV per atom in nine of ten, but about one magnetic run in fifty ended in another state."}, "notes": ["A learned potential took the relaxation's first steps, and DFT finished it. No distortion of lower symmetry was looked for, except any that an order of spins or orbitals brings, so the crystal may be unstable against one.", "The values with spin–orbit coupling rest on a further run, with no atom moved. All the others leave it out.", "The hull is built from a list of measured and predicted phases of these elements, in the same method. Most of those were relaxed by a learned potential and then loosely by DFT, which in a few left the potential's cell as it was.", "In our tests the cohesive energies of 22 transition metals missed by 0.4 eV per atom on average, and a compound carries its elements' errors in proportion.", "The states at the Fermi level are averaged over about 0.1 eV.", "The formation energy is relative to hcp Y (ferromagnetic in r²SCAN, unlike the real metal; the moments lower that metal by about 40 meV per Y atom), fcc Rh and grey Sn.", "r²SCAN puts grey tin, the reference for Sn, about 0.1 eV per atom too far below white tin, the metal (against the real difference in Mehl et al., arXiv:2010.07168). So a metal's formation energy can be about 0.1 eV too high for each Sn atom, as our fit to measured intermetallics also finds, with a wide scatter. That changes its energy above the hull only where elemental Sn is a competing phase."], "caution": "Some of these results are doubtful; see the notes after them.", "structure": {"cell": {"a": 7.011, "b": 4.577, "c": 7.914}, "sites": [["Y", "4c", 0.0227, 0.25, 0.1896], ["Rh", "4c", 0.2723, 0.25, 0.9001], ["Sn", "4c", 0.1668, 0.25, 0.5747]], "relaxed_in": "r²SCAN", "before_relaxation": {"source": "a calculated one from the Alexandria database", "space_group": "Pnma", "cell": {"a": 6.985, "b": 4.599, "c": 8.018}, "sites": [["Y", "4c", 0.0218, 0.25, 0.1909], ["Rh", "4c", 0.2682, 0.25, 0.8991], ["Sn", "4c", 0.1678, 0.25, 0.5738]]}}, "values": {"formation_energy_eV_per_atom": -0.948, "energy_above_hull_meV_per_atom": 0, "cohesive_energy_eV_per_atom": 5.22, "band_gap_eV": 0.0, "states_at_fermi_level_per_eV_per_atom": 0.52, "unenhanced_sommerfeld_coefficient_mJ_per_K2_per_mol_of_atoms": 1.21, "density_g_per_cm3": 8.12, "volume_Å3_per_atom": 21.16, "magnetic_order": "none", "formation_energy_with_spin_orbit_eV_per_atom": -0.946, "band_gap_with_spin_orbit_eV": 0.0, "states_at_fermi_level_with_spin_orbit_per_eV_per_atom": 0.52, "dimensions_of_bonding": 3, "is_polar": false, "nearest_neighbours_Å": {"Rh–Sn": 2.68, "Y–Rh": 2.88}, "neighbours": {"Y": "5 Rh (1 at 2.88 and 4 at 3.17 Å), 6 Sn at 3.21 to 3.29 Å and 2 Y at 3.63 Å", "Rh": "4 Sn (1 at 2.68, 2 at 2.71 and 1 at 2.77 Å) and 5 Y (1 at 2.88 and 4 at 3.17 Å)", "Sn": "4 Rh (1 at 2.68, 2 at 2.71 and 1 at 2.77 Å) and 6 Y at 3.21 to 3.29 Å"}, "shortest_distances_of_other_pairs_Å": {"Sn–Sn": 3.48}, "lowest_mixture_of_other_formulas": [{"formula": "Y3Rh2Sn3", "space_group": "Cmcm", "share_of_atoms": 0.471, "formation_energy_eV_per_atom": -0.922, "structure_is_by_analogy": true}, {"formula": "Y4Rh7Sn6", "space_group": "Im-3m", "share_of_atoms": 0.333, "formation_energy_eV_per_atom": -0.865, "structure_is_by_analogy": true}, {"formula": "Y2Rh2Sn", "space_group": "C2/c", "share_of_atoms": 0.196, "formation_energy_eV_per_atom": -0.909, "structure_is_from": "Alexandria"}], "energy_above_that_mixture_meV_per_atom": -47}, "notes_on_the_results": {"notes": ["Another structure of this formula, one from the Materials Project in space group P-62m, lies 3 meV per atom below the crystal, which counts as a tie, and has nearly the same volume.", "The relaxed crystal is itself among the listed phases, one built by analogy with a form of YIrSn.", "No lower state came from starting with parallel or opposed spins."]}, "run_times": {"relaxation_and_ground_state": ["The learned potential PET-MAD, first guess at the structure, which DFT may not use (12 atoms): 12 s on 4 vCPUs (AMD EPYC).", "r²SCAN single point, 8 runs (12 atoms): from 9 s (144 k-points, light settings) to 31 s (144 k-points, spin-polarised, light settings) on 4 vCPUs (AMD EPYC), summing to 2.5 min.", "r²SCAN single point, 4 runs: from 8 s (12 atoms, 360 k-points) to 26 s (24 atoms, 72 k-points, spin-polarised, light settings) on 16 vCPUs (AMD EPYC), summing to 69 s.", "r²SCAN relaxation (12 atoms, 144 k-points, 5 steps): 14 s on 16 vCPUs (AMD EPYC).", "r²SCAN single point with band energies (12 atoms, 168 k-points, bands at 176 k-points): 20 s on 16 vCPUs (AMD EPYC).", "r²SCAN single point with density of states (12 atoms, 108 k-points, 864-point k-mesh for the density of states): 11 s on 16 vCPUs (AMD EPYC).", "r²SCAN+SOC single point with density of states (12 atoms, 108 k-points, 864-point k-mesh for the density of states): 72 s on 16 vCPUs (Intel Xeon).", "Together these used 60 vCPU-minutes."]}}